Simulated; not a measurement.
{"formula": "Cs3AsS4", "space_group": "Pnma", "property": "point defect", "of": {"defect": "P on S's site", "site": ["S", "8d", 0.1682, 0.5948, 0.9551]}, "method": {"name": "HSE06 supercell at one k-point, with the atoms held where r²SCAN+rVV10 left them after a search in PBEsol, and corrected for its size", "program": "VASP 6.6.1, with our DFT code for the band gap and the permittivities, and pydefect 0.10.1 for the correction"}, "notes": ["Charges from +3 to −1 were calculated, in a supercell of 64 atoms whose images lie 13.7 Å apart. There, at one mean-value k-point, away from Γ, VASP relaxed 19 defect structures with PBEsol, and then, with r²SCAN+rVV10, the best at each charge that the defect held. A relaxation stops, often at its first step in the second functional, once it is predicted to gain under 4 meV more in the first or 8 meV in the second, and that gain is counted. One that runs out of steps may have up to 50 meV left. The size correction (after Kumagai and Oba) uses a static permittivity of 6.5 to 8.5 by axis. Of three sites it is on the one that is lowest at a charge of −1, by 0.11 and 0.22 eV in PBEsol. Its other charges were started only there, and on another site its levels may differ.", "Only the nearest neighbours are listed, so longer bonds may be left out.", "The remaining notes are on the crystal's structure and ground state.", "The gap in r²SCAN+rVV10 is typically 20 to 30% too narrow, by our tests."], "caution": "Some of these results are doubtful; see the notes after them.", "structure": {"cell": {"a": 9.691, "b": 11.579, "c": 9.68}, "sites": [["Cs", "4c", 0.1577, 0.25, 0.0938], ["Cs", "8d", 0.0373, 0.5391, 0.2956], ["As", "4c", 0.2255, 0.25, 0.522], ["S", "4c", 0.018, 0.25, 0.4343], ["S", "4c", 0.2129, 0.25, 0.746], ["S", "8d", 0.1682, 0.5948, 0.9551]], "relaxed_in": "r²SCAN+rVV10", "starting_structure": "a calculated one from the Alexandria database"}, "values": {"host_band_gap_eV": 3.47, "stable_charges": null, "transition_levels": [{"charges": "+2/+1", "above_valence_band_eV": null, "below_conduction_band_eV": null}, {"charges": "+1/-1", "above_valence_band_eV": null, "below_conduction_band_eV": null}]}, "ground_state": {"method": "r²SCAN+rVV10", "program": "our DFT code", "energy_above_hull_meV_per_atom": 0, "magnetic_order": "none"}, "notes_on_the_results": {"notes": ["VASP then ran HSE06 on four of the defect's structures and on the perfect cell, with the atoms held. Those are the states that were stable in r²SCAN or might become so, and the hybrid hasn't tested any other charge. The valence-band top is the perfect cell's highest level, moved by r²SCAN's step from its k-point to the true top, and the gap of 3.5 eV is HSE06's by our DFT code.", "As the Fermi level rises through the gap, the defect's charge seems to go from +2 to +1, then −1. (+2/+1) isn't settled, and came out 0.94 eV above the valence-band top and 2.53 eV below the conduction-band bottom. (+1/−1) isn't settled: at a charge of 0, the search for a trapped hole found only one that has at most a quarter of its orbital on any one atom, and whose depth this method can't give. Such a carrier can still be a small polaron that one atom shares with its neighbours. By r²SCAN or r²SCAN+rVV10, with the self-interaction taken out, most that we examined had over two thirds of their orbital on seven atoms. Whatever that state's energy, the charges +1 and −1 cross 1.51 eV above the valence-band top and 1.96 eV below the conduction-band bottom, so the acceptor level is at least that deep. The charge of +1 may not be stable at all, since the state at a charge of 0 may lie lower.", "Counting from the valence-band top, the study from r²SCAN+rVV10's energies, in the same gap, has (+2/+1) at 0.91 eV; (+1/−1) unsettled at 1.59 eV. Not all of that study's levels are settled.", "At a charge of −1, it has 2 S at 2.05 to 2.09 Å and 1 As at 2.41 Å, where S had 1 As at 2.17 Å, and lies 0.4 Å off the site, and one S atom has moved 3.4 Å off its site. At a charge of +1, it has 2 S at 2.00 Å, where S had 1 As at 2.17 Å (of which 1 As is now 2.60 Å away), and lies 0.7 Å off the site, and one S atom has moved 3.4 Å towards the defect's site. At a charge of +2, with one unpaired electron and 95% of the atoms' spin on one As and three S, it has 2 S at 2.01 Å, where S had 1 As at 2.17 Å (of which 1 As is now 2.62 Å away), and lies 0.8 Å off the site, and one S atom has moved 3.5 Å towards the defect's site.", "HSE06 often makes so wide a gap too narrow, by a few tenths of an eV or, in the widest, by over 2 eV, so levels may lie further from one edge or both than is given, and one just inside the true gap may be missed."], "on_the_method": {"known_error": "Only two deep acceptors' levels were checked, which were 0.06 and 0.13 eV deeper than measured."}}, "run_times": {"this_property": ["Our DFT code, r²SCAN single point (32 atoms, 8 k-points): 21 s on 4 vCPUs (Intel Xeon).", "Our DFT code, r²SCAN single point (32 atoms, 36 k-points): 8 s on 16 vCPUs (AMD EPYC).", "Our DFT code, r²SCAN single point with band energies, 3 runs (32 atoms): from 9 s (3×3×3 k-mesh, bands at 4 k-points) to 41 s (8 k-points, bands at 46 k-points) on 16 vCPUs, summing to 64 s.", "Our DFT code, HSE06 single point (32 atoms, 4 k-points): 92 s on 32 vCPUs (Intel Xeon).", "Our DFT code, r²SCAN DFPT Γ-point phonons, permittivity and Born charges with their ground state (32 atoms, 3×3×3 k-mesh, further k-points of its own for the field's response): 3.9 min on 16 vCPUs (Intel Xeon).", "pydefect, finite-size charge corrections, 31 runs: 2 to 4 s each on 4 vCPUs, summing to 75 s.", "Its runs, timed or not, include those on the perfect crystal, and the semilocal search for the defect's structures."]}}